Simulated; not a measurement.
{"formula": "Tl6TeO6", "space_group": "R-3", "property": "band gap", "method": {"name": "HSE06, without phonons or spin–orbit coupling, but for the values that name the coupling", "program": "dft", "known_error": "In our tests on 150 semiconductors to which it gave 1 to 4 eV, HSE06 missed the measured gap by 0.3 eV on average, and was up to about 1 eV too narrow in ionic ones."}, "notes": ["HSE06's band edges were sought on its k-mesh, at points where the ground state's bands lie at or near their edges, and where its own levels pointed to a narrower gap. So a place that symmetry doesn't fix is usually taken from those bands, and is only rough.", "The change that spin–orbit coupling makes to the gap is from HSE06 made self-consistent with it.", "In our tests on 16 gaps under 4 eV, HSE06 with the coupling was 0.2 eV narrower than measured on average, and it can be 1 eV narrower in an ionic crystal.", "Coordinates of k are in the reciprocal axes of the conventional cell."], "caution": "The crystal's structure or ground state is in some doubt; see the notes after the results.", "structure": {"cell": {"a": 9.647, "c": 9.426}, "sites": [["Tl", "18f", 0.0507, 0.2364, 0.6707], ["Te", "3a", 0, 0, 0], ["O", "18f", 0.1657, 0.1654, 0.8809]], "relaxed_in": "r²SCAN", "starting_structure": "a calculated one from the Materials Project"}, "values": {"band_gap_eV": 2.53, "gap_type": "indirect", "valence_top_at": "near k = (0.18, 0.1, 0.52)", "conduction_bottom_at": "near k = (0.42, −0.02, 0.48)", "least_direct_gap_eV": 2.56, "least_direct_gap_at": "zone-boundary point k = (0.5, 0, 0.5)", "band_gap_with_spin_orbit_eV": 2.43, "least_direct_gap_with_spin_orbit_eV": 2.46}, "ground_state": {"method": "r²SCAN", "program": "dft", "energy_above_hull_meV_per_atom": 0, "band_gap_eV": 2.13, "band_gap_with_spin_orbit_eV": 2.04, "magnetic_order": "none"}, "notes_on_the_results": {"notes": ["At their nearest, the two edges' k-points lie 0.16 Å⁻¹ apart.", "The remaining notes are on the crystal's structure and ground state.", "The crystal's relaxation moved far from the starting structure."]}, "run_times": {"this_property": ["HSE06 single point with band energies, 2 runs (13 atoms): 17 s (3×3×3 k-mesh, bands at 3 k-points) and 35 s (54 k-points, bands at 6 k-points) on 16 vCPUs (AMD EPYC).", "HSE06+SOC single point with band energies (13 atoms, 3×3×3 k-mesh, bands at 3 k-points): 2.1 min on 16 vCPUs (AMD EPYC).", "Together these used 48 vCPU-minutes."]}}